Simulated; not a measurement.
{"material": "amorphous Sc₀.₇Er₀.₃O₁.₅ on GaN", "family": "amorphous insulators on GaN and silicon carbide", "design": {"channel": "GaN", "host": "Sc", "guest": "Er", "share": 0.3, "nitrogen": 0}, "what": "one periodic stack of amorphous Sc₀.₇Er₀.₃O₁.₅ and GaN(0001), with two interfaces", "formula": "Er13Ga120Sc31H18N120O75", "method": "Quenched from the melt with the learned potential PET-MAD, and partly relaxed in r²SCAN (our DFT code) with the channel's inner planes held. The barriers use this stack's line-up, HSE06 edges for the channel, and dielectric-dependent PBE0 edges for the vibrating glass. The channel is two mirrored halves, whose backs are capped with hydrogen and face each other across a gap.", "check_against_measurements": {"summary": "Barriers for holes were compared with 18 photoemission values from three groups, mostly of simple oxides on GaN. A change of insulator within one group's values was 0.63 eV off, against 1.03 eV for predicting no change, but among the metal oxides alone it was hardly better than predicting no change. Barriers for electrons failed the same check (1.6 eV off, no better than no change), and oxynitrides, the interface's own dipole and the other properties are unchecked.", "properties": {"barrier for holes": {"bar": "missed, with an error in a change of 0.63 eV, where 0.5 was allowed and predicting no change gives 1.03", "least_change_taken_as_resolved": "0.65 eV"}}, "failed": {"barrier for electrons": "an error in a change of 1.63 eV, against a bar of 0.50 and 1.60 for predicting no change"}}, "known_limit": "Against 12 measured cases on GaN and SiC, ten of this method's conduction edges were within about 0.8 eV, as often high as low. MgO's was about 3 eV too low, and that of an oxide of Al and Ti 1.5 eV too high. So a change in the barrier for electrons between insulators was no better than predicting none. Where our DFT code holds a lanthanide's 4f shell in the core, it uses pslibrary's PAW files with an added f projector. That projector was set by agreement with VASP, so a repeat in VASP isn't wholly independent.", "caveats": ["The learned potential treated Er as Y. DFT has Er with its 4f shell in the core, so the edges leave out any 4f levels.", "By our own rule, a cell is partly crystallised if its cations' strongest Bragg peak is over half a perfect crystal's. Glassy ones have 0.15 to 0.4 of it, and some lie between.", "The hybrid's gaps of these glasses can miss those of real films by about 2 eV either way. Silica's is 9.9 eV against a measured 8.9 (Afanas'ev and Stesmans, 2000), and MgO's barriers on GaN are 2.3 eV for holes and 0.1 for electrons, against a measured 1.2 and 2.8 (Supardan and colleagues, 2019)."], "quench_ps": 13.8, "partly_crystallised": false, "strongest_bragg_peak_of_the_cations": 0.367, "barriers_ev": {"electrons": 1.813, "holes": 0.89}, "r2scan_gap_at_one_k_point_ev": 2.246, "largest_force_left_ev_angstrom": 0.045, "structure_from_learned_potential": {"lattice_angstrom": [[9.567, 5.524, 0.0], [-9.567, 5.524, 0.0], [0.0, 0.0, 47.282]], "sites_fractional": [["Ga", 0.0022, 0.5018, 0.5939], ["Ga", 0.1657, 0.8336, 0.5935], ["Ga", 0.0004, 0.0023, 0.5938], ["Ga", 0.1655, 0.3351, 0.5951], ["Ga", 0.3312, 0.6677, 0.5953], ["Ga", 0.3321, 0.1678, 0.5939], ["Ga", 0.4993, 0.5034, 0.5941], ["Ga", 0.6668, 0.8353, 0.5935], ["Ga", 0.4987, 1.0, 0.5918], ["Ga", 0.6656, 0.3352, 0.592], ["Ga", 0.8333, 0.6708, 0.5929], ["Ga", 0.8355, 0.1695, 0.5925], ["N", 0.1662, 0.6683, 0.58], ["N", 0.331, 0.001, 0.5797], ["N", 0.1663, 0.1693, 0.5805], ["N", 0.3317, 0.5009, 0.5807], ["N", 0.4985, 0.8321, 0.5803], ["N", 0.4982, 0.3354, 0.5802], ["N", 0.6657, 0.6678, 0.5798], ["N", 0.8342, 0.002, 0.5798], ["N", 0.6677, 0.1685, 0.5794], ["N", 0.8348, 0.5029, 0.5802], ["N", 0.0008, 0.8364, 0.58], ["N", 0.0013, 0.336, 0.58], ["Ga", 0.167, 0.6669, 0.5388], ["Ga", 0.3326, 0.0002, 0.5384], ["Ga", 0.1666, 0.1673, 0.539], ["Ga", 0.3329, 0.5001, 0.5392], ["Ga", 0.4995, 0.8323, 0.5388], ["Ga", 0.4993, 0.3337, 0.5387], ["Ga", 0.6663, 0.6665, 0.5385], ["Ga", 0.8336, 0.0, 0.5385], ["Ga", 0.6671, 0.1669, 0.5382], ["Ga", 0.8341, 0.5007, 0.5386], ["Ga", 0.0004, 0.834, 0.5386], ["Ga", 0.0008, 0.334, 0.5386], ["N", 0.0, 0.5, 0.5249], ["N", 0.1667, 0.8333, 0.5249], ["N", 0.0, 0.0, 0.5249], ["N", 0.1667, 0.3333, 0.5249], ["N", 0.3333, 0.6667, 0.5249], ["N", 0.3333, 0.1667, 0.5249], ["N", 0.5, 0.5, 0.5249], ["N", 0.6667, 0.8333, 0.5249], ["N", 0.5, 0.0, 0.5249], ["N", 0.6667, 0.3333, 0.5249], ["N", 0.8333, 0.6667, 0.5249], ["N", 0.8333, 0.1667, 0.5249], ["Ga", 0.0, 0.5, 0.4835], ["Ga", 0.1667, 0.8333, 0.4835], ["Ga", 0.0, 0.0, 0.4835], ["Ga", 0.1667, 0.3333, 0.4835], ["Ga", 0.3333, 0.6667, 0.4835], ["Ga", 0.3333, 0.1667, 0.4835], ["Ga", 0.5, 0.5, 0.4835], ["Ga", 0.6667, 0.8333, 0.4835], ["Ga", 0.5, 0.0, 0.4835], ["Ga", 0.6667, 0.3333, 0.4835], ["Ga", 0.8333, 0.6667, 0.4835], ["Ga", 0.8333, 0.1667, 0.4835], ["N", 0.1667, 0.6667, 0.47], ["N", 0.3333, 1.0, 0.47], ["N", 0.1667, 0.1667, 0.47], ["N", 0.3333, 0.5, 0.47], ["N", 0.5, 0.8333, 0.47], ["N", 0.5, 0.3333, 0.47], ["N", 0.6667, 0.6667, 0.47], ["N", 0.8333, 1.0, 0.47], ["N", 0.6667, 0.1667, 0.47], ["N", 0.8333, 0.5, 0.47], ["N", 0.0, 0.8333, 0.47], ["N", 1.0, 0.3333, 0.47], ["Ga", 0.1667, 0.6667, 0.4286], ["Ga", 0.3333, 1.0, 0.4286], ["Ga", 0.1667, 0.1667, 0.4286], ["Ga", 0.3333, 0.5, 0.4286], ["Ga", 0.5, 0.8333, 0.4286], ["Ga", 0.5, 0.3333, 0.4286], ["Ga", 0.6667, 0.6667, 0.4286], ["Ga", 0.8333, 1.0, 0.4286], ["Ga", 0.6667, 0.1667, 0.4286], ["Ga", 0.8333, 0.5, 0.4286], ["Ga", 0.0, 0.8333, 0.4286], ["Ga", 1.0, 0.3333, 0.4286], ["N", 0.0, 0.5, 0.4151], ["N", 0.1667, 0.8333, 0.4151], ["N", 0.0, 0.0, 0.4151], ["N", 0.1667, 0.3333, 0.4151], ["N", 0.3333, 0.6667, 0.4151], ["N", 0.3333, 0.1667, 0.4151], ["N", 0.5, 0.5, 0.4151], ["N", 0.6667, 0.8333, 0.4151], ["N", 0.5, 0.0, 0.4151], ["N", 0.6667, 0.3333, 0.4151], ["N", 0.8333, 0.6667, 0.4151], ["N", 0.8333, 0.1667, 0.4151], ["Ga", 0.0, 0.5, 0.3737], ["Ga", 0.1667, 0.8333, 0.3737], ["Ga", 0.0, 0.0, 0.3737], ["Ga", 0.1667, 0.3333, 0.3737], ["Ga", 0.3333, 0.6667, 0.3737], ["Ga", 0.3333, 0.1667, 0.3737], ["Ga", 0.5, 0.5, 0.3737], ["Ga", 0.6667, 0.8333, 0.3737], ["Ga", 0.5, 0.0, 0.3737], ["Ga", 0.6667, 0.3333, 0.3737], ["Ga", 0.8333, 0.6667, 0.3737], ["Ga", 0.8333, 0.1667, 0.3737], ["N", 0.1667, 0.6667, 0.3602], ["N", 0.3333, 1.0, 0.3602], ["N", 0.1667, 0.1667, 0.3602], ["N", 0.3333, 0.5, 0.3602], ["N", 0.5, 0.8333, 0.3602], ["N", 0.5, 0.3333, 0.3602], ["N", 0.6667, 0.6667, 0.3602], ["N", 0.8333, 1.0, 0.3602], ["N", 0.6667, 0.1667, 0.3602], ["N", 0.8333, 0.5, 0.3602], ["N", 0.0, 0.8333, 0.3602], ["N", 1.0, 0.3333, 0.3602], ["H", 0.3333, 1.0, 0.3386], ["H", 0.1667, 0.1667, 0.3386], ["H", 0.3333, 0.5, 0.3386], ["H", 0.5, 0.8333, 0.3386], ["H", 0.6667, 0.6667, 0.3386], ["H", 0.6667, 0.1667, 0.3386], ["H", 0.8333, 0.5, 0.3386], ["H", 0.0, 0.8333, 0.3386], ["H", 1.0, 0.3333, 0.3386], ["Ga", 0.0003, 0.4971, 0.0003], ["Ga", 0.1671, 0.8315, 0.0001], ["Ga", 0.0003, 0.999, 0.9974], ["Ga", 0.166, 0.3307, 0.0007], ["Ga", 0.3293, 0.6616, 0.9981], ["Ga", 0.3313, 0.1655, 0.0006], ["Ga", 0.5034, 0.5015, 0.0006], ["Ga", 0.666, 0.8328, 0.0011], ["Ga", 0.4999, 0.9992, 0.0005], ["Ga", 0.6676, 0.3323, 0.0009], ["Ga", 0.8327, 0.6667, 0.0008], ["Ga", 0.8322, 0.1629, 0.9988], ["N", 0.1664, 0.6647, 0.0133], ["N", 0.3323, 0.9989, 0.0135], ["N", 0.1639, 0.1633, 0.0134], ["N", 0.3345, 0.4996, 0.0133], ["N", 0.4957, 0.8293, 0.013], ["N", 0.4998, 0.3319, 0.0137], ["N", 0.6677, 0.6669, 0.0141], ["N", 0.8351, 0.9985, 0.0131], ["N", 0.6665, 0.165, 0.0138], ["N", 0.8344, 0.5002, 0.0135], ["N", 0.0003, 0.8332, 0.0131], ["N", 0.9994, 0.3311, 0.0135], ["Ga", 0.1671, 0.6665, 0.0547], ["Ga", 0.3333, 0.9999, 0.0549], ["Ga", 0.1658, 0.1657, 0.0547], ["Ga", 0.3336, 0.5005, 0.0546], ["Ga", 0.499, 0.8324, 0.0546], ["Ga", 0.5, 0.3331, 0.055], ["Ga", 0.6669, 0.6667, 0.0552], ["Ga", 0.8345, 0.0004, 0.0544], ["Ga", 0.6671, 0.1664, 0.0549], ["Ga", 0.8338, 0.5002, 0.055], ["Ga", 0.0003, 0.834, 0.0545], ["Ga", 0.9997, 0.3327, 0.0548], ["N", 0.0, 0.5, 0.0685], ["N", 0.1667, 0.8333, 0.0685], ["N", 0.0, 0.0, 0.0685], ["N", 0.1667, 0.3333, 0.0685], ["N", 0.3333, 0.6667, 0.0685], ["N", 0.3333, 0.1667, 0.0685], ["N", 0.5, 0.5, 0.0685], ["N", 0.6667, 0.8333, 0.0685], ["N", 0.5, 0.0, 0.0685], ["N", 0.6667, 0.3333, 0.0685], ["N", 0.8333, 0.6667, 0.0685], ["N", 0.8333, 0.1667, 0.0685], ["Ga", 0.0, 0.5, 0.1099], ["Ga", 0.1667, 0.8333, 0.1099], ["Ga", 0.0, 0.0, 0.1099], ["Ga", 0.1667, 0.3333, 0.1099], ["Ga", 0.3333, 0.6667, 0.1099], ["Ga", 0.3333, 0.1667, 0.1099], ["Ga", 0.5, 0.5, 0.1099], ["Ga", 0.6667, 0.8333, 0.1099], ["Ga", 0.5, 0.0, 0.1099], ["Ga", 0.6667, 0.3333, 0.1099], ["Ga", 0.8333, 0.6667, 0.1099], ["Ga", 0.8333, 0.1667, 0.1099], ["N", 0.1667, 0.6667, 0.1234], ["N", 0.3333, 1.0, 0.1234], ["N", 0.1667, 0.1667, 0.1234], ["N", 0.3333, 0.5, 0.1234], ["N", 0.5, 0.8333, 0.1234], ["N", 0.5, 0.3333, 0.1234], ["N", 0.6667, 0.6667, 0.1234], ["N", 0.8333, 1.0, 0.1234], ["N", 0.6667, 0.1667, 0.1234], ["N", 0.8333, 0.5, 0.1234], ["N", 0.0, 0.8333, 0.1234], ["N", 1.0, 0.3333, 0.1234], ["Ga", 0.1667, 0.6667, 0.1648], ["Ga", 0.3333, 1.0, 0.1648], ["Ga", 0.1667, 0.1667, 0.1648], ["Ga", 0.3333, 0.5, 0.1648], ["Ga", 0.5, 0.8333, 0.1648], ["Ga", 0.5, 0.3333, 0.1648], ["Ga", 0.6667, 0.6667, 0.1648], ["Ga", 0.8333, 1.0, 0.1648], ["Ga", 0.6667, 0.1667, 0.1648], ["Ga", 0.8333, 0.5, 0.1648], ["Ga", 0.0, 0.8333, 0.1648], ["Ga", 1.0, 0.3333, 0.1648], ["N", 0.0, 0.5, 0.1783], ["N", 0.1667, 0.8333, 0.1783], ["N", 0.0, 0.0, 0.1783], ["N", 0.1667, 0.3333, 0.1783], ["N", 0.3333, 0.6667, 0.1783], ["N", 0.3333, 0.1667, 0.1783], ["N", 0.5, 0.5, 0.1783], ["N", 0.6667, 0.8333, 0.1783], ["N", 0.5, 0.0, 0.1783], ["N", 0.6667, 0.3333, 0.1783], ["N", 0.8333, 0.6667, 0.1783], ["N", 0.8333, 0.1667, 0.1783], ["Ga", 0.0, 0.5, 0.2197], ["Ga", 0.1667, 0.8333, 0.2197], ["Ga", 0.0, 0.0, 0.2197], ["Ga", 0.1667, 0.3333, 0.2197], ["Ga", 0.3333, 0.6667, 0.2197], ["Ga", 0.3333, 0.1667, 0.2197], ["Ga", 0.5, 0.5, 0.2197], ["Ga", 0.6667, 0.8333, 0.2197], ["Ga", 0.5, 0.0, 0.2197], ["Ga", 0.6667, 0.3333, 0.2197], ["Ga", 0.8333, 0.6667, 0.2197], ["Ga", 0.8333, 0.1667, 0.2197], ["N", 0.1667, 0.6667, 0.2333], ["N", 0.3333, 1.0, 0.2333], ["N", 0.1667, 0.1667, 0.2333], ["N", 0.3333, 0.5, 0.2333], ["N", 0.5, 0.8333, 0.2333], ["N", 0.5, 0.3333, 0.2333], ["N", 0.6667, 0.6667, 0.2333], ["N", 0.8333, 1.0, 0.2333], ["N", 0.6667, 0.1667, 0.2333], ["N", 0.8333, 0.5, 0.2333], ["N", 0.0, 0.8333, 0.2333], ["N", 1.0, 0.3333, 0.2333], ["H", 0.3333, 1.0, 0.2548], ["H", 0.1667, 0.1667, 0.2548], ["H", 0.3333, 0.5, 0.2548], ["H", 0.5, 0.8333, 0.2548], ["H", 0.6667, 0.6667, 0.2548], ["H", 0.6667, 0.1667, 0.2548], ["H", 0.8333, 0.5, 0.2548], ["H", 0.0, 0.8333, 0.2548], ["H", 1.0, 0.3333, 0.2548], ["O", 0.837, 0.1712, 0.6323], ["Sc", 0.9154, 0.974, 0.7188], ["O", 0.3243, 0.8479, 0.6834], ["Sc", 0.3315, 0.5136, 0.66], ["O", 0.0046, 0.8155, 0.9139], ["O", 0.9932, 0.3602, 0.9107], ["Sc", 0.8373, 0.506, 0.6526], ["Sc", 0.8292, 0.3057, 0.9375], ["O", 0.6318, 0.1471, 0.7912], ["Sc", 0.6624, 0.1626, 0.6517], ["Sc", 0.1727, 0.6726, 0.6612], ["O", 0.8278, 0.6632, 0.9605], ["Er", 0.8139, 0.8389, 0.9333], ["Er", 0.1217, 0.5677, 0.8204], ["O", 0.3164, 0.6504, 0.9581], ["O", 0.3795, 0.0956, 0.8432], ["O", 0.2788, 0.9904, 0.7828], ["Sc", 0.8861, 0.6917, 0.8773], ["Sc", 0.8565, 0.5815, 0.8114], ["Sc", 0.4428, 0.7117, 0.8014], ["O", 0.6881, 0.5237, 0.6771], ["O", 0.0598, 0.001, 0.8021], ["O", 0.7168, 0.9088, 0.7348], ["Er", 0.8525, 0.8796, 0.8217], ["O", 0.1567, 0.8093, 0.7415], ["Sc", 0.5327, 0.2112, 0.8157], ["O", 0.4991, 0.3372, 0.9184], ["O", 0.3088, 0.7936, 0.8203], ["O", 0.6867, 0.8417, 0.6321], ["Sc", 0.1725, 0.9772, 0.9366], ["O", 0.6679, 0.338, 0.6315], ["Sc", 0.5706, 0.6427, 0.8783], ["O", 0.6672, 0.2879, 0.8497], ["Er", 0.8715, 0.373, 0.8722], ["O", 0.9378, 0.5769, 0.8516], ["O", 0.2492, 0.5923, 0.7855], ["O", 0.3195, 0.338, 0.6783], ["O", 0.99, 0.1526, 0.6811], ["O", 0.1748, 0.0031, 0.6798], ["O", 0.1599, 0.5029, 0.6794], ["O", 0.5011, 0.5149, 0.6337], ["O", 0.8179, 0.332, 0.6781], ["O", 0.6581, 0.8271, 0.9621], ["O", 0.0032, 0.4964, 0.9604], ["Sc", 0.6737, 0.4901, 0.9348], ["Sc", 0.5027, 0.1586, 0.9397], ["Er", 0.298, 0.0134, 0.7211], ["O", 0.6068, 0.8083, 0.9017], ["Sc", 0.9881, 0.6593, 0.9406], ["O", 0.7969, 0.1907, 0.7455], ["Sc", 0.7803, 0.32, 0.7724], ["O", 0.7136, 0.6447, 0.9055], ["Er", 0.5288, 0.4063, 0.7591], ["O", 0.6747, 0.335, 0.9614], ["O", 0.8307, 0.7327, 0.7901], ["O", 0.1847, 0.3388, 0.9617], ["O", 0.6613, 0.4248, 0.7985], ["O", 0.368, 0.2139, 0.7428], ["O", 0.8808, 0.7935, 0.7371], ["O", 0.1653, 0.8329, 0.6335], ["Er", 0.4924, 0.2205, 0.8789], ["Sc", 0.0031, 0.8385, 0.6578], ["O", 0.7077, 0.661, 0.8472], ["O", 0.0679, 0.3976, 0.8514], ["Sc", 0.5218, 0.4863, 0.8227], ["O", 0.3925, 0.2988, 0.801], ["O", 0.3055, 0.4617, 0.9101], ["O", 0.4546, 0.8188, 0.7635], ["O", 0.857, 0.5145, 0.9118], ["Er", 0.4947, 0.8267, 0.9379], ["O", 0.6261, 0.5877, 0.7338], ["Sc", 0.3573, 0.3558, 0.9412], ["O", 0.5198, 0.4983, 0.9615], ["Sc", 0.6592, 0.6828, 0.658], ["O", 0.002, 0.0035, 0.6335], ["O", 0.5202, 0.0336, 0.7293], ["O", 0.4138, 0.5903, 0.8428], ["Sc", 0.6882, 0.2026, 0.7132], ["O", 0.9213, 0.451, 0.798], ["O", 0.5062, 0.1583, 0.6793], ["Er", 0.4979, 0.3392, 0.6617], ["O", 0.8298, 0.1644, 0.9608], ["O", 0.1556, 0.3301, 0.6346], ["O", 0.8424, 0.8499, 0.6804], ["O", 0.6619, 0.2123, 0.91], ["O", 0.6842, 0.035, 0.6811], ["Sc", 0.1554, 0.4644, 0.9371], ["O", 0.4953, 0.998, 0.9613], ["Sc", 0.6391, 0.0011, 0.7652], ["Sc", 0.3394, 0.9956, 0.6547], ["O", 0.344, 0.0482, 0.912], ["O", 0.7135, 0.385, 0.7377], ["O", 0.9998, 0.4984, 0.6336], ["O", 0.5015, 0.6728, 0.6804], ["O", 0.0887, 0.0387, 0.7436], ["Sc", 0.9992, 0.3358, 0.6619], ["O", 0.3084, 0.6537, 0.6337], ["O", 0.1579, 0.8229, 0.9606], ["O", 0.0061, 0.985, 0.958], ["O", 0.9837, 0.6641, 0.6786], ["O", 0.4504, 0.3915, 0.8623], ["Sc", 0.2361, 0.143, 0.7768], ["O", 0.8389, 0.6777, 0.6323], ["O", 0.6808, 0.8824, 0.7958], ["O", 0.9909, 0.8571, 0.8535], ["O", 0.3276, 0.1652, 0.9609], ["O", 0.3279, 0.165, 0.6335], ["O", 0.4979, 0.0146, 0.6303], ["Er", 0.8109, 0.5961, 0.7156], ["Sc", 0.691, 0.745, 0.7611], ["Sc", 0.8289, 0.0054, 0.6559], ["O", 0.5254, 0.59, 0.7872], ["Er", 0.1934, 0.9164, 0.8279], ["O", 0.0622, 0.7262, 0.7982], ["Sc", 0.2614, 0.7853, 0.7738], ["Er", 0.5162, 0.8552, 0.7038], ["Sc", 0.0308, 0.8532, 0.7673], ["Sc", 0.1645, 0.1715, 0.6599], ["Er", 0.2553, 0.4045, 0.8661]]}, "structure_after_r2scan": {"lattice_angstrom": [[9.567, 5.524, 0.0], [-9.567, 5.524, 0.0], [0.0, 0.0, 47.282]], "sites_fractional": [["Ga", 0.0013, 0.5008, 0.5941], ["Ga", 0.165, 0.8324, 0.5937], ["Ga", 1.0, 0.0013, 0.5941], ["Ga", 0.1649, 0.334, 0.5952], ["Ga", 0.3304, 0.6665, 0.5953], ["Ga", 0.3314, 0.1666, 0.594], ["Ga", 0.4987, 0.5024, 0.594], ["Ga", 0.6666, 0.8343, 0.5933], ["Ga", 0.498, 0.9991, 0.5919], ["Ga", 0.6652, 0.3344, 0.5921], ["Ga", 0.8328, 0.6696, 0.5932], ["Ga", 0.8348, 0.1686, 0.5925], ["N", 0.1655, 0.6674, 0.5801], ["N", 0.3303, 1.0, 0.5798], ["N", 0.1659, 0.1684, 0.5806], ["N", 0.3312, 0.5001, 0.5808], ["N", 0.4981, 0.8314, 0.5803], ["N", 0.4976, 0.3344, 0.5802], ["N", 0.6655, 0.6668, 0.5798], ["N", 0.8342, 0.0015, 0.5798], ["N", 0.6672, 0.1678, 0.5795], ["N", 0.8343, 0.502, 0.5802], ["N", 0.0003, 0.8354, 0.5801], ["N", 0.0009, 0.3353, 0.5801], ["Ga", 0.1668, 0.6668, 0.5389], ["Ga", 0.3324, 0.0, 0.5386], ["Ga", 0.1665, 0.1672, 0.5391], ["Ga", 0.3328, 0.4999, 0.5393], ["Ga", 0.4994, 0.8323, 0.5389], ["Ga", 0.4992, 0.3336, 0.5388], ["Ga", 0.6664, 0.6665, 0.5386], ["Ga", 0.8337, 0.0001, 0.5386], ["Ga", 0.667, 0.1668, 0.5383], ["Ga", 0.8341, 0.5007, 0.5387], ["Ga", 0.0003, 0.8339, 0.5388], ["Ga", 0.0008, 0.334, 0.5388], ["N", 0.0, 0.5, 0.5249], ["N", 0.1667, 0.8333, 0.5249], ["N", 0.0, 0.0, 0.5249], ["N", 0.1667, 0.3333, 0.5249], ["N", 0.3333, 0.6667, 0.5249], ["N", 0.3333, 0.1667, 0.5249], ["N", 0.5, 0.5, 0.5249], ["N", 0.6667, 0.8333, 0.5249], ["N", 0.5, 0.0, 0.5249], ["N", 0.6667, 0.3333, 0.5249], ["N", 0.8333, 0.6667, 0.5249], ["N", 0.8333, 0.1667, 0.5249], ["Ga", 0.0, 0.5, 0.4835], ["Ga", 0.1667, 0.8333, 0.4835], ["Ga", 0.0, 0.0, 0.4835], ["Ga", 0.1667, 0.3333, 0.4835], ["Ga", 0.3333, 0.6667, 0.4835], ["Ga", 0.3333, 0.1667, 0.4835], ["Ga", 0.5, 0.5, 0.4835], ["Ga", 0.6667, 0.8333, 0.4835], ["Ga", 0.5, 0.0, 0.4835], ["Ga", 0.6667, 0.3333, 0.4835], ["Ga", 0.8333, 0.6667, 0.4835], ["Ga", 0.8333, 0.1667, 0.4835], ["N", 0.1667, 0.6667, 0.47], ["N", 0.3333, 1.0, 0.47], ["N", 0.1667, 0.1667, 0.47], ["N", 0.3333, 0.5, 0.47], ["N", 0.5, 0.8333, 0.47], ["N", 0.5, 0.3333, 0.47], ["N", 0.6667, 0.6667, 0.47], ["N", 0.8333, 1.0, 0.47], ["N", 0.6667, 0.1667, 0.47], ["N", 0.8333, 0.5, 0.47], ["N", 0.0, 0.8333, 0.47], ["N", 1.0, 0.3333, 0.47], ["Ga", 0.1667, 0.6667, 0.4286], ["Ga", 0.3333, 1.0, 0.4286], ["Ga", 0.1667, 0.1667, 0.4286], ["Ga", 0.3333, 0.5, 0.4286], ["Ga", 0.5, 0.8333, 0.4286], ["Ga", 0.5, 0.3333, 0.4286], ["Ga", 0.6667, 0.6667, 0.4286], ["Ga", 0.8333, 1.0, 0.4286], ["Ga", 0.6667, 0.1667, 0.4286], ["Ga", 0.8333, 0.5, 0.4286], ["Ga", 0.0, 0.8333, 0.4286], ["Ga", 1.0, 0.3333, 0.4286], ["N", 0.0, 0.5, 0.4151], ["N", 0.1667, 0.8333, 0.4151], ["N", 0.0, 0.0, 0.4151], ["N", 0.1667, 0.3333, 0.4151], ["N", 0.3333, 0.6667, 0.4151], ["N", 0.3333, 0.1667, 0.4151], ["N", 0.5, 0.5, 0.4151], ["N", 0.6667, 0.8333, 0.4151], ["N", 0.5, 0.0, 0.4151], ["N", 0.6667, 0.3333, 0.4151], ["N", 0.8333, 0.6667, 0.4151], ["N", 0.8333, 0.1667, 0.4151], ["Ga", 0.0, 0.5, 0.3737], ["Ga", 0.1667, 0.8333, 0.3737], ["Ga", 0.0, 0.0, 0.3737], ["Ga", 0.1667, 0.3333, 0.3737], ["Ga", 0.3333, 0.6667, 0.3737], ["Ga", 0.3333, 0.1667, 0.3737], ["Ga", 0.5, 0.5, 0.3737], ["Ga", 0.6667, 0.8333, 0.3737], ["Ga", 0.5, 0.0, 0.3737], ["Ga", 0.6667, 0.3333, 0.3737], ["Ga", 0.8333, 0.6667, 0.3737], ["Ga", 0.8333, 0.1667, 0.3737], ["N", 0.1667, 0.6667, 0.3602], ["N", 0.3333, 1.0, 0.3602], ["N", 0.1667, 0.1667, 0.3602], ["N", 0.3333, 0.5, 0.3602], ["N", 0.5, 0.8333, 0.3602], ["N", 0.5, 0.3333, 0.3602], ["N", 0.6667, 0.6667, 0.3602], ["N", 0.8333, 1.0, 0.3602], ["N", 0.6667, 0.1667, 0.3602], ["N", 0.8333, 0.5, 0.3602], ["N", 0.0, 0.8333, 0.3602], ["N", 1.0, 0.3333, 0.3602], ["H", 0.3333, 1.0, 0.3386], ["H", 0.1667, 0.1667, 0.3386], ["H", 0.3333, 0.5, 0.3386], ["H", 0.5, 0.8333, 0.3386], ["H", 0.6667, 0.6667, 0.3386], ["H", 0.6667, 0.1667, 0.3386], ["H", 0.8333, 0.5, 0.3386], ["H", 0.0, 0.8333, 0.3386], ["H", 1.0, 0.3333, 0.3386], ["Ga", 0.0008, 0.4979, 0.0002], ["Ga", 0.1672, 0.8315, 0.9999], ["Ga", 0.0002, 0.9991, 0.9973], ["Ga", 0.1665, 0.3312, 0.0004], ["Ga", 0.3304, 0.6627, 0.998], ["Ga", 0.3317, 0.1658, 0.0002], ["Ga", 0.5035, 0.5013, 0.0003], ["Ga", 0.6671, 0.8332, 0.0011], ["Ga", 0.5007, 0.0001, 0.0001], ["Ga", 0.6678, 0.3324, 0.0005], ["Ga", 0.8328, 0.6667, 0.0005], ["Ga", 0.833, 0.1639, 0.999], ["N", 0.1673, 0.6653, 0.0132], ["N", 0.3327, 0.9991, 0.0132], ["N", 0.1645, 0.1638, 0.0131], ["N", 0.3352, 0.5002, 0.0131], ["N", 0.497, 0.8304, 0.0128], ["N", 0.5001, 0.3319, 0.0135], ["N", 0.668, 0.6666, 0.014], ["N", 0.8357, 0.999, 0.0131], ["N", 0.6668, 0.1657, 0.0138], ["N", 0.8347, 0.5004, 0.0133], ["N", 0.0004, 0.8332, 0.013], ["N", 0.0007, 0.3323, 0.0135], ["Ga", 0.1672, 0.6666, 0.0546], ["Ga", 0.3333, 1.0, 0.0547], ["Ga", 0.1658, 0.1658, 0.0545], ["Ga", 0.3337, 0.5005, 0.0545], ["Ga", 0.499, 0.8326, 0.0545], ["Ga", 0.5, 0.333, 0.0548], ["Ga", 0.6669, 0.6666, 0.0552], ["Ga", 0.8346, 0.0005, 0.0544], ["Ga", 0.6669, 0.1665, 0.0548], ["Ga", 0.8337, 0.5002, 0.0548], ["Ga", 0.0001, 0.834, 0.0544], ["Ga", 0.9999, 0.333, 0.0547], ["N", 0.0, 0.5, 0.0685], ["N", 0.1667, 0.8333, 0.0685], ["N", 0.0, 0.0, 0.0685], ["N", 0.1667, 0.3333, 0.0685], ["N", 0.3333, 0.6667, 0.0685], ["N", 0.3333, 0.1667, 0.0685], ["N", 0.5, 0.5, 0.0685], ["N", 0.6667, 0.8333, 0.0685], ["N", 0.5, 0.0, 0.0685], ["N", 0.6667, 0.3333, 0.0685], ["N", 0.8333, 0.6667, 0.0685], ["N", 0.8333, 0.1667, 0.0685], ["Ga", 0.0, 0.5, 0.1099], ["Ga", 0.1667, 0.8333, 0.1099], ["Ga", 0.0, 0.0, 0.1099], ["Ga", 0.1667, 0.3333, 0.1099], ["Ga", 0.3333, 0.6667, 0.1099], ["Ga", 0.3333, 0.1667, 0.1099], ["Ga", 0.5, 0.5, 0.1099], ["Ga", 0.6667, 0.8333, 0.1099], ["Ga", 0.5, 0.0, 0.1099], ["Ga", 0.6667, 0.3333, 0.1099], ["Ga", 0.8333, 0.6667, 0.1099], ["Ga", 0.8333, 0.1667, 0.1099], ["N", 0.1667, 0.6667, 0.1234], ["N", 0.3333, 1.0, 0.1234], ["N", 0.1667, 0.1667, 0.1234], ["N", 0.3333, 0.5, 0.1234], ["N", 0.5, 0.8333, 0.1234], ["N", 0.5, 0.3333, 0.1234], ["N", 0.6667, 0.6667, 0.1234], ["N", 0.8333, 1.0, 0.1234], ["N", 0.6667, 0.1667, 0.1234], ["N", 0.8333, 0.5, 0.1234], ["N", 0.0, 0.8333, 0.1234], ["N", 1.0, 0.3333, 0.1234], ["Ga", 0.1667, 0.6667, 0.1648], ["Ga", 0.3333, 1.0, 0.1648], ["Ga", 0.1667, 0.1667, 0.1648], ["Ga", 0.3333, 0.5, 0.1648], ["Ga", 0.5, 0.8333, 0.1648], ["Ga", 0.5, 0.3333, 0.1648], ["Ga", 0.6667, 0.6667, 0.1648], ["Ga", 0.8333, 1.0, 0.1648], ["Ga", 0.6667, 0.1667, 0.1648], ["Ga", 0.8333, 0.5, 0.1648], ["Ga", 0.0, 0.8333, 0.1648], ["Ga", 1.0, 0.3333, 0.1648], ["N", 0.0, 0.5, 0.1783], ["N", 0.1667, 0.8333, 0.1783], ["N", 0.0, 0.0, 0.1783], ["N", 0.1667, 0.3333, 0.1783], ["N", 0.3333, 0.6667, 0.1783], ["N", 0.3333, 0.1667, 0.1783], ["N", 0.5, 0.5, 0.1783], ["N", 0.6667, 0.8333, 0.1783], ["N", 0.5, 0.0, 0.1783], ["N", 0.6667, 0.3333, 0.1783], ["N", 0.8333, 0.6667, 0.1783], ["N", 0.8333, 0.1667, 0.1783], ["Ga", 0.0, 0.5, 0.2197], ["Ga", 0.1667, 0.8333, 0.2197], ["Ga", 0.0, 0.0, 0.2197], ["Ga", 0.1667, 0.3333, 0.2197], ["Ga", 0.3333, 0.6667, 0.2197], ["Ga", 0.3333, 0.1667, 0.2197], ["Ga", 0.5, 0.5, 0.2197], ["Ga", 0.6667, 0.8333, 0.2197], ["Ga", 0.5, 0.0, 0.2197], ["Ga", 0.6667, 0.3333, 0.2197], ["Ga", 0.8333, 0.6667, 0.2197], ["Ga", 0.8333, 0.1667, 0.2197], ["N", 0.1667, 0.6667, 0.2333], ["N", 0.3333, 1.0, 0.2333], ["N", 0.1667, 0.1667, 0.2333], ["N", 0.3333, 0.5, 0.2333], ["N", 0.5, 0.8333, 0.2333], ["N", 0.5, 0.3333, 0.2333], ["N", 0.6667, 0.6667, 0.2333], ["N", 0.8333, 1.0, 0.2333], ["N", 0.6667, 0.1667, 0.2333], ["N", 0.8333, 0.5, 0.2333], ["N", 0.0, 0.8333, 0.2333], ["N", 1.0, 0.3333, 0.2333], ["H", 0.3333, 1.0, 0.2548], ["H", 0.1667, 0.1667, 0.2548], ["H", 0.3333, 0.5, 0.2548], ["H", 0.5, 0.8333, 0.2548], ["H", 0.6667, 0.6667, 0.2548], ["H", 0.6667, 0.1667, 0.2548], ["H", 0.8333, 0.5, 0.2548], ["H", 0.0, 0.8333, 0.2548], ["H", 1.0, 0.3333, 0.2548], ["O", 0.835, 0.1692, 0.6322], ["Sc", 0.9076, 0.9615, 0.7189], ["O", 0.3238, 0.8462, 0.6834], ["Sc", 0.3303, 0.5115, 0.6602], ["O", 0.0011, 0.8161, 0.9138], ["O", 0.9959, 0.3657, 0.9109], ["Sc", 0.8353, 0.5027, 0.6532], ["Sc", 0.8304, 0.3067, 0.9375], ["O", 0.623, 0.1383, 0.7907], ["Sc", 0.6606, 0.161, 0.6517], ["Sc", 0.1704, 0.6701, 0.6615], ["O", 0.8271, 0.6632, 0.9601], ["Er", 0.8143, 0.8351, 0.9336], ["Er", 0.1094, 0.5587, 0.8207], ["O", 0.3212, 0.6556, 0.958], ["O", 0.3753, 0.0817, 0.843], ["O", 0.2698, 0.9763, 0.7833], ["Sc", 0.8813, 0.6887, 0.8769], ["Sc", 0.8485, 0.5726, 0.8118], ["Sc", 0.4321, 0.7018, 0.8027], ["O", 0.6828, 0.5188, 0.6772], ["O", 0.0527, 0.9891, 0.8009], ["O", 0.705, 0.8958, 0.7342], ["Er", 0.8503, 0.8715, 0.8205], ["O", 0.1527, 0.8003, 0.7413], ["Sc", 0.5279, 0.2036, 0.8162], ["O", 0.4985, 0.3371, 0.9172], ["O", 0.2942, 0.779, 0.8219], ["O", 0.6872, 0.8394, 0.6318], ["Sc", 0.1706, 0.9774, 0.9367], ["O", 0.6656, 0.3364, 0.6314], ["Sc", 0.5727, 0.655, 0.8787], ["O", 0.66, 0.286, 0.8506], ["Er", 0.8663, 0.3728, 0.8734], ["O", 0.9294, 0.5687, 0.8519], ["O", 0.2415, 0.579, 0.7872], ["O", 0.3208, 0.3366, 0.6778], ["O", 0.9883, 0.1507, 0.6806], ["O", 0.1745, 0.9997, 0.6799], ["O", 0.1582, 0.5004, 0.6793], ["O", 0.5, 0.5112, 0.6335], ["O", 0.8142, 0.328, 0.6782], ["O", 0.6608, 0.8259, 0.9622], ["O", 0.0041, 0.4991, 0.9603], ["Sc", 0.6721, 0.4892, 0.9341], ["Sc", 0.5039, 0.1584, 0.9386], ["Er", 0.2927, 0.0015, 0.7211], ["O", 0.6133, 0.8173, 0.9025], ["Sc", 0.9872, 0.6599, 0.9401], ["O", 0.7884, 0.1825, 0.7452], ["Sc", 0.7731, 0.3116, 0.7725], ["O", 0.7102, 0.6457, 0.9057], ["Er", 0.5223, 0.3945, 0.7598], ["O", 0.6742, 0.3349, 0.961], ["O", 0.8236, 0.7225, 0.79], ["O", 0.1864, 0.3416, 0.9613], ["O", 0.655, 0.416, 0.7983], ["O", 0.3672, 0.2002, 0.7432], ["O", 0.8713, 0.7817, 0.7368], ["O", 0.1635, 0.8308, 0.6336], ["Er", 0.4806, 0.2121, 0.8782], ["Sc", 0.0012, 0.835, 0.6583], ["O", 0.7048, 0.6568, 0.8476], ["O", 0.0642, 0.3976, 0.8523], ["Sc", 0.5123, 0.4745, 0.8233], ["O", 0.3886, 0.2884, 0.8], ["O", 0.3107, 0.4694, 0.9099], ["O", 0.4466, 0.8123, 0.7665], ["O", 0.8553, 0.5147, 0.9113], ["Er", 0.5016, 0.8292, 0.9389], ["O", 0.6167, 0.5744, 0.7345], ["Sc", 0.3579, 0.3562, 0.9405], ["O", 0.5194, 0.4962, 0.9613], ["Sc", 0.6573, 0.6794, 0.6577], ["O", 0.0015, 0.001, 0.6336], ["O", 0.5128, 0.0212, 0.7287], ["O", 0.4164, 0.5905, 0.8451], ["Sc", 0.6791, 0.1973, 0.7133], ["O", 0.9141, 0.442, 0.7983], ["O", 0.5052, 0.158, 0.6792], ["Er", 0.4961, 0.3363, 0.6608], ["O", 0.832, 0.1679, 0.9611], ["O", 0.1541, 0.3275, 0.6346], ["O", 0.8396, 0.8473, 0.6802], ["O", 0.6634, 0.2136, 0.9097], ["O", 0.6804, 0.0303, 0.6806], ["Sc", 0.1589, 0.4697, 0.9372], ["O", 0.4976, 0.9983, 0.9608], ["Sc", 0.6325, 0.992, 0.765], ["Sc", 0.3379, 0.9943, 0.6551], ["O", 0.3413, 0.0498, 0.9115], ["O", 0.7046, 0.3766, 0.7378], ["O", 0.9971, 0.496, 0.6337], ["O", 0.5006, 0.6726, 0.6798], ["O", 0.0856, 0.026, 0.7427], ["Sc", 0.9973, 0.3325, 0.6621], ["O", 0.3054, 0.6507, 0.6336], ["O", 0.156, 0.8226, 0.9604], ["O", 0.0035, 0.9827, 0.958], ["O", 0.9794, 0.6602, 0.679], ["O", 0.4207, 0.3623, 0.8601], ["Sc", 0.2307, 0.1314, 0.7763], ["O", 0.8375, 0.6743, 0.6324], ["O", 0.6842, 0.8783, 0.795], ["O", 0.9884, 0.8498, 0.8522], ["O", 0.3276, 0.1655, 0.9604], ["O", 0.3275, 0.1641, 0.6335], ["O", 0.496, 0.0137, 0.6303], ["Er", 0.7971, 0.5837, 0.7158], ["Sc", 0.6817, 0.7341, 0.7614], ["Sc", 0.8276, 0.0032, 0.6557], ["O", 0.5173, 0.5805, 0.7884], ["Er", 0.1887, 0.907, 0.8272], ["O", 0.0545, 0.7149, 0.7981], ["Sc", 0.2514, 0.7736, 0.7742], ["Er", 0.5163, 0.8541, 0.7024], ["Sc", 0.0239, 0.8417, 0.767], ["Sc", 0.1636, 0.1689, 0.6603], ["Er", 0.254, 0.4103, 0.867]]}, "definitions": "The barrier for holes is the channel's valence edge less the insulator's, and that for electrons is the insulator's conduction edge less the channel's. By our own rule, the glass's valence edge passes over one filled level for every 20 anions, which in oxides usually puts it 0.2 to 0.7 eV under the highest, and with nitrogen can put it further. Its conduction edge passes over up to as many empty levels that are spread over fewer than ten atoms.", "run_times": ["r²SCAN and HSE06 on the channel's crystal in our DFT code (4 atoms): 11 s on 16 vCPUs (Intel Xeon).", "melt, quench and vibrations of the glass with PET-MAD, 6 runs (100 atoms): 2,202 to 2,689 s each on 4 vCPUs (AMD EPYC).", "r²SCAN relaxation of the glass in our DFT code, 6 runs (100 atoms): 95 to 447 s each on 16 vCPUs (AMD EPYC, Intel Xeon).", "levels of the glass in our DFT code, once with HSE06 and twice with dielectric-dependent PBE0, 6 runs (100 atoms): 239 to 318 s each on 16 vCPUs (AMD EPYC).", "melt and quench of the insulator on the channel with PET-MAD, 10 runs (287 atoms): 1,365 to 4,571 s each on 16 vCPUs (AMD EPYC).", "r²SCAN relaxation of the stack in our DFT code, 10 runs (377 atoms): 403 to 1,712 s each on 16 vCPUs (AMD EPYC, Intel Xeon)."]}